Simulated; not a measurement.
{"film": "Pt", "face": "Pt(111)", "precursor": "Pt(MeCp)(CH3)3", "co_reactants": ["O2"], "abbreviations": {"MeCpH": "1-methylcyclopentadiene, C6H8", "MeCp": "methylcyclopentadienyl, C6H7"}, "about": "A calculated cycle of thermal atomic layer deposition (ALD), in growth on one face of the film itself, so it says nothing of nucleation on another material. Its values are calculated, and use a measurement only where they say so. The precursor and the process may never have been tried, and volatility wasn't calculated. * marks an adsorbed species, (g) a gas and (s) a solid. Formulas show which atoms are joined, and no multiple bonds.", "caveat": "In rev-vdW-DF2's tests of this slab with Cl, CO and an adatom, a finer k-mesh than the energies' moved an energy of adsorption by up to 0.02 eV (1.5%), a wider cell (where the site was the same) by 0.03 eV (1.7%), and more held layers by 0.04 eV (2.7%), where the percentages are of those energies' mean size.", "series": ["Thermal ALD on Pt(111) with O2, in which the metal's precursor changes", "Thermal ALD on Pt(111) from Pt(MeCp)(CH3)3, in which the co-reactant changes", "Thermal ALD from Pt(MeCp)(CH3)3 and O2, in which the film or its face changes"], "conditions": "Pt(MeCp)(CH3)3 at 10 Pa for 2 s, then O2 at 100 Pa for 10 s, each followed by 5 s in vacuum.", "method": {"slab": "The slab was cut from the crystal at rev-vdW-DF2's lattice (a = 3.954 Å), and is 6.8 Å thick, with its lowest 50% of atoms held.", "dft": "Plane-wave PAW DFT in our DFT code. Each adsorbed fragment and each step was calculated alone on a slab about 11 to 14 Å wide. Learned potentials proposed poses and paths, and rev-vdW-DF2 gave the structures and the adsorbates' harmonic vibrations. r²SCAN+rVV10, optB88-vdW and RPBE are single points on those. optB88-vdW is close kin to rev-vdW-DF2, so their agreement shows little. RPBE has no dispersion, and can leave a molecule unbound on those structures, which acts as a false barrier to its landing, so its kinetics means little for bulky precursors.", "network": "The steps were listed by rule: the loss of each ligand, the scissions of small fragments, chosen transfers of H and of ligands, and the ways to volatile products. A step outside that list may be faster. A metal complex or silane that any of our cycles doses is taken only in the pose in which it lands, even where a step makes it on the face. Some have a form that is lower by 0.2 to about 2 eV, so such a step can be far too slow. A larger ligand breaks down only by the one or two routes that a rough search with the learned potential PET-MAD found easiest, and takes H in one order. That choice matters: for one Ru precursor, adding other cycles' carbon fragments cut the growth 7 to 600 times, and the precursor's own deposition thousands of times.", "rates": "Harmonic transition-state theory, on the adsorbates' own modes less a saddle's lowest, with those under 50 cm⁻¹ raised to that, and ideal gases with their full entropy. There's no tunnelling, and equivalent paths count once. Diffusion and a molecule's landing in its adsorbed state are assumed to have no barrier. An atom joins or leaves a solid, with no barrier, as a bare adatom. On a flat face a lone one usually lies well above the solid, so the last ligand may leave more easily at a real step or island. A metal atom can also do so with one of the face's O, as at a kink, and in a further run with one halogen. Either can give etching, which may or may not be real. Where DFT's layers of a compound film's own elements, or of Al or Zn, gather into islands, atoms also pass straight between those and the solids, which can speed etching as well as growth, though a step's values are a lone adatom's. Other atoms first have to leave theirs.", "simulation": "Our own mean-field rate equations, with 15 sites a nm² and nothing fitted to measurements, ran from the clean face for up to 100 cycles. Residues can go on building up for thousands, so even a growth that isn't marked as still changing may later fall, or stop. By-products never return, one with a metal, Si or B but no C or H leaves no faster than its vapour pressure in that functional allows (where it isn't also a reactant, and the calculated solids and 100 Pa of O2 can make it up; RPBE's is often many powers of ten above the others', and can give false etching), and the face keeps its structure. In a cycle, residues stay on top and block the face, and a solid that their chemical potentials favour is only noted. The precursor was also run by itself, on the steps that all its cycles on this face share, and once more with its metal's carbides, nitrides, oxides and phosphides free to grow and one atomic layer of the film within reach. Any carbon of its own can also become graphite, with no barrier, in a third such run, and in no other. In those three its own O, and its N except on a nitride, are crowded as its other fragments are. No other solid has a surface of its own, so the model can miss the growth of an oxide that ends a real window. The cycles ended sooner only where they repeated exactly, or were very slow to integrate. Any others are marked as still changing if their deposit varied by over 5% plus 0.005 atoms a nm² in the last 30, unless they swing. A swing's mean can depend on the time steps. Bare foreign adatoms that are under 1e-20 a site name no solid, unless the face also holds islands of them, or bare carbon chains.", "crowding": "A fragment's binding weakens as in DFT's layers of it, or of one with the same two or more atoms other than H, and steeply beyond the densest, which a small cell can make too sharp for a large ligand. Any other, and NH3, is raised by the layer's spreading pressure times its van der Waals footprint, and if it's volatile by at most its binding. Any attraction in DFT's layers is left out, unless single atoms gather into islands. A gas with a calculated vapour pressure counts as volatile above 1e-4 Pa, a sharp switch that can itself start or stop the growth. Only this cycle's own layers lend their curves, so another cycle on this face may crowd the same fragment differently. A molecule that may lie on top of the layer takes almost no room, so one that evaporates slowly can pile up past a layer. A metal complex's saddle is raised as its reactants are, and any other by the mean of its two sides. There are no hydrogen bonds between unlike species, so NH3 and H2O are hindered too much. In 5678 of our rev-vdW-DF2 calculations of a fragment or a saddle in a layer of another, made after this rule was chosen, the mean rise was 0.52 eV, and 0.80 eV by this rule, whose mean error was 0.50 eV (77% of the rises' mean size). 40% of those layers were of O, CO, Cl or F, and 75% on pure metals. A full layer can jam, since a step's products need their whole size in it, which can give a false lack of growth. Growth can be very sensitive to those sizes: making one residue 7% smaller cut one cycle's a hundredfold, and giving fragments that differ only in H their own sizes, in place of one, moved some onsets by over 200 K, in several functionals alike. The model also assumes that H crowds only H, that bare metal atoms crowd only each other, that a co-reactant's own O, N, halogen, Si, B, Al or Zn species crowd only each other (but for O beside a halide or oxide precursor), and that all the rest crowd each other. In DFT's layers those groups do crowd each other. The assumption stands in for a real layer's defects and for reactions on top of it, so the groups' amounts can add up to more than a real face holds. One further run has a single group. Where a layer was calculated in two cells, and its lone fragment binds more strongly in the wider one than in the narrower, that gain is left out, as is any smaller repulsion."}, "checks_against_measurements": ["This model missed our pass mark against published processes (70% of each outcome right, and temperatures within 50 K, better than guessing their median and 75% in order). So did an earlier version, whose cases guided its changes. It ran at its own doses, on flat faces, and is fitted to no case, but wasn't built blind to any. Growth counted, self-limited or not, at any temperature that the paper tried, unless one foreign solid stayed favoured. The figures are rev-vdW-DF2's. Its new cases are too few for a pass. Of 6 processes that grew the metal, it grew it in 3, but all of those are just old cases with one more dose. In 6 that grew an oxide or a nitride, it grew no metal, but nothing else either. For 7 precursors, its temperatures of decomposition were a mean 219 K from the published ones (42% of the absolute temperature; +162 K with its sign), or 120 K (23%; +40 K) if their carbon can become graphite, against 85 K for guessing their median. Many of the published ones are only upper bounds, and one is disputed. On the old cases, which are no test of the changes, it grew the metal in 19 of the 24 that did (RPBE in 4, and rev-vdW-DF2 in 2 if every adsorbate crowds every other), and wrongly in 3 of the 11 that didn't. It was off by 78 K (16%; +58 K) in 18 lowest reported temperatures of growth, against 47 K for guessing, and by 267 K (50%; +255 K) in 8 of decomposition, or 126 K (24%; +37 K) with graphite, against 86 K. Temperatures outside 50 to 650 °C count as those ends, and without graphite 9 of the 15 precursors didn't decompose below 650 °C. Most of the processes that grew the metal burn the ligands of Ru, Rh or Ir, and none confirms the model's growth from a chloride, or of a silicide or an aluminide.", "The model also missed our pass mark on published processes for Co, Cu, Ni, Pt, W and four nitrides, with no silicide or aluminide among them. They were listed beforehand, but the model was then changed after runs on closely related cycles, and a few weren't calculated. In rev-vdW-DF2 it grew the metal in 13 of 15 that did (7 if every adsorbate crowds every other, and 4 in RPBE), though two of those were only a Cu precursor's own decomposition. The count stayed at 13 until more of nitrogen's steps were added, which made it 14, but that came after these results had been seen, so the gain is no test. It grew the metal in just 2 of 12 more that had been set aside as poorer tests. It grew a conducting nitride in 2 of 10 that did, and only from 450 °C. Of 28 that gave an oxide, another nitride or nothing, it wrongly grew the conductor in 11 (4 with that crowding), and nothing in 14. With O₂ or O₃ as the only co-reactant, all 12 processes of Co, Cu, Ni and W really gave oxides, but it gave the metal in 7. It was off by a mean 122 K (23% of the absolute temperature; +89 K with its sign) in 11 lowest reported temperatures of growth, most of all on the nitrides, against 79 K for guessing their median. In 11 temperatures of decomposition, many only bounds and none on Cu or Ni, it was off by 264 K (51%; +264 K), or 135 K (26%; +84 K) with graphite, against 66 K. Those figures count as 650 °C the 2 that didn't grow below that, and the 7 that didn't decompose (1 with graphite).", "Against the tabulated enthalpies of 26 whole reactions of 12 precursors (halides, carbonyls and RuO₄), for each molecule of precursor, the mean absolute error was 1.57 eV (47% of the mean size) in rev-vdW-DF2, 1.59 (47%) in r²SCAN+rVV10, 1.94 (57%) in optB88-vdW and 1.76 (52%) in RPBE. Every one was too far uphill in every method, so the methods' spread doesn't show this error. VASP repeated three of them in all but RPBE, and was a further 0.05 to 0.36 eV uphill (2% to 13% of the error). In rev-vdW-DF2, 93 differences between them of over 0.3 eV (5.1 on average) were 15% off, and 95% had the right sign. So rev-vdW-DF2 missed our pass mark (0.5 eV and 15%). For 3 that burn two precursors' ligands, the mean absolute error was 5.53 eV (8.9% of the mean size) in rev-vdW-DF2, 4.46 (7.1%) in r²SCAN+rVV10, 5.67 (9.1%) in optB88-vdW and 4.88 (7.8%) in RPBE. So rev-vdW-DF2 missed our pass mark (the same).", "Against 15 barriers of small molecules on Ru, Rh, Ir and NiAl, derived from measurements (three are those of functionals that match molecular beams, one of them RPBE), the mean absolute error was 0.41 eV (46% of the mean size) in rev-vdW-DF2, 0.50 (55%) in r²SCAN+rVV10, 0.35 (39%) in optB88-vdW and 0.16 (18%) in RPBE. On average rev-vdW-DF2 put the 7 from the gas 0.56 eV (77%) too low, the 5 splittings on the surface 0.29 eV (31%) too low and the 3 recombinations 0.28 eV (22%) too high. In rev-vdW-DF2, 29 differences between them of over 0.2 eV (0.87 on average) were 58% off, and 86% had the right sign. So rev-vdW-DF2 missed our pass mark (0.2 eV and 25%, with differences under 50% off and 85% right in sign). RPBE met it. Trends between faces are barely tested. No measured case had a halogen, a precursor or a large ligand, or was on Mo or a silicide.", "Against 9 binding energies of H, O and small molecules on Ru, Rh and Ir, derived from measurements, the mean absolute error was 0.33 eV (29% of the mean size) in rev-vdW-DF2, 0.49 (43%) in r²SCAN+rVV10, 0.33 (29%) in optB88-vdW and 0.29 (25%) in RPBE. In rev-vdW-DF2, all of them were too strong. RPBE's error is mostly that of NH₃ and two alkanes, which it binds too weakly or not at all. In rev-vdW-DF2, 7 differences between them of over 0.2 eV (0.61 on average) were 25% off, and 100% had the right sign. So rev-vdW-DF2 missed our pass mark (0.2 eV and 25%, with differences under 50% off and 85% right in sign). Trends between faces are barely tested. No measured case had a halogen, a precursor or a large ligand, or was on Mo or a compound."], "this_network": {"fragments": 96, "steps": {"with a saddle": 166, "with no saddle on their lowest proposed path": 4, "with an estimated top": 5, "left out for want of a value": 1}, "layers": 11, "left_out": ["CH3OH* → CH3* + OH*"]}, "how_steps_are_given": "Each functional's list is the reaction energy and the barrier (electronic, in eV), and log10 of the rate constant per second at 200, 300 and 400 °C. All are for the bare face, and count from reactants that lie apart, so crowding changes them. A rate is the constant times each reactant's coverage, and a landing's is for one site at its dose's pressure. The bonds and the prefactor are rev-vdW-DF2's, and the prefactor goes with the electronic barrier at 300 °C. The lists of fastest steps rank only scissions, chosen transfers and desorption, and not additions or most other reverse steps, which may be faster.", "cycle": {"simulation": "rev-vdW-DF2's at 325 °C", "outcome": "self-limited growth", "its last cycle's balance for each Pt atom, to two figures, without traces but with side reactions, which an endless supply of gas can make huge": "Pt(MeCp)(CH3)3(g) + 10 O2(g) → Pt(s) + 8.6 CO2(g) + 0.075 CO(g) + 4 H2(g) + 0.26 CH4(g) + 3.5 H2O(g)", "route": "One closed route along that cycle's net flows, for one unit of Pt. Others run beside it, so its net reaction needn't be the balance.", "net": {"reaction": "Pt(MeCp)(CH3)3(g) + 41/4 O2(g) → Pt(s) + 9 CO2(g) + 11/2 H2(g) + 5/2 H2O(g)", "electronic energy, and free energy at 200, 300 and 400 °C with each gas at 1 bar, in eV": {"rev-vdW-DF2": [-41.65, -45.22, -45.82, -46.44], "r²SCAN+rVV10": [-40.79, -44.36, -44.96, -45.58], "optB88-vdW": [-41.79, -45.35, -45.95, -46.57], "RPBE": [-40.96, -44.53, -45.13, -45.75]}, "agreement": "The functionals agree on the sign at 300 °C, where they differ by up to 0.99 eV, or 2% of its mean size.", "by_other_methods": {"about": "Enthalpy at 298 K, partly from measurement. The gases and the solid's free atoms are in each method, in Gaussians, with rev-vdW-DF2's vibrations. The atoms condense by their elements' measured enthalpies of sublimation (CRC Handbook, 2000), and a compound forms from its elements in rev-vdW-DF2. It has no spin–orbit coupling, whose lowering of a heavy atom would put deposition further downhill. No rate or simulation uses it. Against the tabulated enthalpies of 12 reductions of gaseous halides and oxides by H₂, the mean absolute error was 0.46 eV (20% of the mean size) in ωB97M-V, 0.55 (23%) in ωB97M(2) and 0.35 (15%) in CCSD(T). So ωB97M-V missed our pass mark (0.5 eV and 15%). On the 26 reactions by which the slabs' methods were checked, the mean absolute error was 0.72 eV (21% of the mean size) in ωB97M-V, 0.85 (25%) in ωB97M(2) and 0.32 (9.4%) in CCSD(T). On the 3 that burn ligands, the mean absolute error was 1.68 eV (2.7% of the mean size) in ωB97M-V, 1.68 (2.7%) in ωB97M(2) and 0.32 (2.1%) in CCSD(T) (on the 1 that gave a value). No scored case had Rh or Ir.", "enthalpy_at_25_°C_eV": {"CCSD(T)": -44.64, "ωB97M-V": -44.12, "ωB97M(2)": -43.92}}}, "doses": [{"dose": "Pt(MeCp)(CH3)3", "sum": "Pt(MeCp)(CH3)3(g) → Pt(s) + CCHCHCHC* + CCHCHC* + 11/2 H2(g)", "steps": [{"step": "Pt(MeCp)(CH3)3(g) → Pt(MeCp)(CH3)3*", "rev-vdW-DF2": [-1.46, 0.0, 3.7, 3.6, 3.6], "r²SCAN+rVV10": [-1.87, 0.0, 3.7, 3.6, 3.6], "optB88-vdW": [-1.49, 0.0, 3.7, 3.6, 3.6], "RPBE": [0.25, 0.25, -5.0, -4.4, -4.0]}, {"step": "Pt(MeCp)(CH3)3* → Pt(CH3)3* + (MeCp)*", "rev-vdW-DF2": [-2.26, 0.48, 8.1, 8.9, 9.5], "r²SCAN+rVV10": [-2.55, 0.44, 8.6, 9.3, 9.8], "optB88-vdW": [-2.19, 0.44, 8.6, 9.3, 9.8], "RPBE": [-1.66, 6.4, 7.5, 8.3], "bonds_at_the_saddle": "Pt–C 3.25 Å", "log10_prefactor": 13.1}, {"step": "(MeCp)* → cyclo[C(CH2)CHCHCHCH]* + H*", "rev-vdW-DF2": [-0.33, 0.77, 6.5, 7.7, 8.6], "r²SCAN+rVV10": [-0.47, 0.73, 6.9, 8.0, 8.8], "optB88-vdW": [-0.24, 0.86, 5.5, 6.9, 7.9], "RPBE": [-0.11, 0.94, 4.6, 6.1, 7.2], "bonds_at_the_saddle": "C–H 1.46 Å", "log10_prefactor": 14.4}, {"step": "cyclo[C(CH2)CHCHCHCH]* → cyclo[C(CH2)CCHCHCH]* + H*", "rev-vdW-DF2": [0.83, 1.46, -1.2, 1.3, 3.0], "r²SCAN+rVV10": [0.72, 1.42, -0.8, 1.6, 3.3], "optB88-vdW": [0.95, 1.58, -2.5, 0.2, 2.1], "RPBE": [0.94, 1.59, -2.6, 0.1, 2.0], "bonds_at_the_saddle": "C–H 1.69 Å", "log10_prefactor": 14.1}, {"step": "cyclo[C(CH2)CCHCHCH]* → cyclo[C(CH)CCHCHCH]* + H*", "rev-vdW-DF2": [0.31, 0.97, 4.6, 6.2, 7.4], "r²SCAN+rVV10": [0.28, 1.0, 4.3, 5.9, 7.1], "optB88-vdW": [0.33, 0.98, 4.4, 6.1, 7.2], "RPBE": [0.2, 0.88, 5.6, 7.0, 8.0], "bonds_at_the_saddle": "C–H 1.54 Å", "log10_prefactor": 14.7}, {"step": "cyclo[C(CH)CCHCHCH]* → CHCCHCHCHC*", "rev-vdW-DF2": [-0.51, 0.99, 3.4, 5.2, 6.5], "r²SCAN+rVV10": [-0.51, 1.03, 3.0, 4.9, 6.2], "optB88-vdW": [-0.55, 1.01, 3.2, 5.0, 6.3], "RPBE": [-0.69, 0.97, 3.6, 5.4, 6.6], "bonds_at_the_saddle": "C–C 2.02 Å", "log10_prefactor": 13.9}, {"step": "CHCCHCHCHC* → CCHCHCHC* + CH*", "rev-vdW-DF2": [-0.51, 1.11, 1.9, 3.9, 5.3], "r²SCAN+rVV10": [-0.69, 1.06, 2.4, 4.3, 5.6], "optB88-vdW": [-0.43, 1.19, 1.0, 3.2, 4.7], "RPBE": [-0.38, 1.2, 0.9, 3.1, 4.6], "bonds_at_the_saddle": "C–C 1.91 Å", "log10_prefactor": 13.6}, {"step": "Pt(CH3)3* → Pt(CH3)2* + CH3*", "rev-vdW-DF2": [-0.18, 0.66, 6.1, 7.2, 8.0], "r²SCAN+rVV10": [-0.26, 0.62, 6.6, 7.6, 8.3], "optB88-vdW": [-0.16, 0.71, 5.6, 6.8, 7.7], "RPBE": [-0.17, 0.88, 3.8, 5.3, 6.4], "bonds_at_the_saddle": "Pt–C 2.17 Å", "log10_prefactor": 13.0}, {"step": "Pt(CH3)2* → Pt(CH3)* + CH3*", "note": "Its lowest proposed path had no saddle. Any further barrier is the height of a pose on that path over the lowest one.", "rev-vdW-DF2": [-0.04, 0.41, 8.5, 9.1, 9.6], "r²SCAN+rVV10": [-0.14, 0.34, 9.2, 9.8, 10.2], "optB88-vdW": [-0.01, 0.45, 8.0, 8.8, 9.3], "RPBE": [0.06, 0.61, 6.4, 7.4, 8.2], "log10_prefactor": 12.8}, {"step": "Pt(CH3)* → Pt* + CH3*", "note": "Its lowest proposed path had no saddle. Any further barrier is the height of a pose on that path over the lowest one.", "rev-vdW-DF2": [0.22, 5.6, 6.7, 7.5], "r²SCAN+rVV10": [0.2, 5.6, 6.8, 7.6], "optB88-vdW": [0.18, 5.6, 6.8, 7.5], "RPBE": [0.38, 0.86, 3.3, 4.8, 5.9], "log10_prefactor": 12.4}, {"step": "CH3* → CH2* + H*", "times": "3", "rev-vdW-DF2": [0.09, 0.7, 5.6, 6.7, 7.5], "r²SCAN+rVV10": [-0.02, 0.63, 6.4, 7.3, 8.0], "optB88-vdW": [0.22, 0.83, 4.2, 5.6, 6.5], "RPBE": [0.28, 0.88, 3.7, 5.2, 6.2], "bonds_at_the_saddle": "C–H 1.54 Å", "log10_prefactor": 12.9}, {"step": "CH2* → CH* + H*", "times": "3", "rev-vdW-DF2": [-0.62, 0.18, 12.1, 12.3, 12.4], "r²SCAN+rVV10": [-0.77, 0.08, 13.0, 13.1, 13.1], "optB88-vdW": [-0.5, 0.28, 11.0, 11.3, 11.6], "RPBE": [-0.52, 0.27, 11.2, 11.5, 11.7], "bonds_at_the_saddle": "C–H 1.35 Å", "log10_prefactor": 13.9}, {"step": "CH* → C* + H*", "times": "2", "rev-vdW-DF2": [0.46, 1.2, 1.6, 3.6, 5.1], "r²SCAN+rVV10": [0.29, 1.1, 2.6, 4.5, 5.8], "optB88-vdW": [0.55, 1.3, 0.5, 2.8, 4.4], "RPBE": [0.61, 1.36, -0.1, 2.2, 3.9], "bonds_at_the_saddle": "C–H 1.54 Å", "log10_prefactor": 14.2}, {"step": "2 CH* → C2H2*", "note": "Its lowest proposed path had no saddle. Any further barrier is the height of a pose on that path over the lowest one.", "rev-vdW-DF2": [0.65, 1.58, -3.9, -0.9, 1.2], "r²SCAN+rVV10": [0.79, 1.68, -5.0, -1.8, 0.4], "optB88-vdW": [0.61, 1.58, -3.9, -0.9, 1.2], "RPBE": [0.66, 1.61, -4.2, -1.2, 0.9], "log10_prefactor": 13.0}, {"step": "C2H2* + C* → CHCHC*", "rev-vdW-DF2": [0.11, 1.41, -1.6, 1.0, 2.8], "r²SCAN+rVV10": [0.22, 1.59, -3.5, -0.6, 1.5], "optB88-vdW": [0.08, 1.36, -1.1, 1.4, 3.2], "RPBE": [0.05, 1.35, -0.9, 1.5, 3.3], "bonds_at_the_saddle": "C–C 2.11 Å", "log10_prefactor": 13.4}, {"step": "CHCHC* + C* → CCHCHC*", "rev-vdW-DF2": [-0.48, 1.35, -1.1, 1.4, 3.2], "r²SCAN+rVV10": [-0.31, 1.56, -3.3, -0.5, 1.5], "optB88-vdW": [-0.5, 1.33, -0.9, 1.5, 3.3], "RPBE": [-0.54, 1.31, -0.7, 1.7, 3.4], "bonds_at_the_saddle": "C–C 2.19 Å", "log10_prefactor": 13.3}, {"step": "2 H* → H2*, with no saddle by assumption", "times": "11/2", "note": "Many starts of H2* fell apart as they relaxed on the learned potential PET-MAD, so the simulation lets it split and rejoin with no saddle, beside any path that has one. DFT didn't test that.", "reaction_energy_eV": {"rev-vdW-DF2": 0.86, "r²SCAN+rVV10": 1.13, "optB88-vdW": 0.69, "RPBE": 0.65}}, {"step": "H2* → H2(g)", "times": "11/2", "rev-vdW-DF2": [0.06, 0.06, 11.6, 11.6, 11.5], "r²SCAN+rVV10": [0.08, 0.08, 11.4, 11.4, 11.3], "optB88-vdW": [0.07, 0.07, 11.5, 11.5, 11.4], "RPBE": [-0.04, 0.0, 12.7, 12.4, 12.3], "log10_prefactor": 12.1}, {"step": "Pt* → Pt(s)", "reaction_energy_eV": {"rev-vdW-DF2": -1.16, "r²SCAN+rVV10": -1.13, "optB88-vdW": -1.11, "RPBE": -1.03}}]}, {"dose": "O2", "sum": "CCHCHCHC* + CCHCHC* + 41/4 O2(g) → 9 CO2(g) + 5/2 H2O(g)", "steps": [{"step": "O2(g) → O2*", "times": "41/4", "rev-vdW-DF2": [-0.86, 0.0, 5.2, 5.1, 5.1], "r²SCAN+rVV10": [-0.94, 0.0, 5.2, 5.1, 5.1], "optB88-vdW": [-0.85, 0.0, 5.2, 5.1, 5.1], "RPBE": [-0.02, 0.0, 1.0, 1.2, 1.3]}, {"step": "O2* → 2 O*", "times": "41/4", "rev-vdW-DF2": [-1.83, 0.33, 9.8, 10.4, 10.8], "r²SCAN+rVV10": [-2.08, 0.36, 9.6, 10.2, 10.7], "optB88-vdW": [-1.83, 0.32, 9.9, 10.5, 10.9], "RPBE": [-1.62, 0.35, 9.6, 10.3, 10.7], "bonds_at_the_saddle": "O–O 2.05 Å", "log10_prefactor": 13.4}, {"step": "CCHCHCHC* + O* → CCHCHCHCO*", "rev-vdW-DF2": [-0.6, 1.66, -4.6, -1.5, 0.7], "r²SCAN+rVV10": [-0.52, 1.86, -6.7, -3.3, -0.8], "optB88-vdW": [-0.57, 1.63, -4.3, -1.3, 0.9], "RPBE": [-0.7, 1.58, -3.7, -0.8, 1.3], "bonds_at_the_saddle": "C–O 1.90 Å", "log10_prefactor": 13.1}, {"step": "CCHCHCHCO* → CHCHCHC* + CO*", "rev-vdW-DF2": [-0.48, 0.55, 8.4, 9.4, 10.1], "r²SCAN+rVV10": [-0.53, 0.68, 7.1, 8.3, 9.2], "optB88-vdW": [-0.52, 0.42, 9.8, 10.6, 11.1], "RPBE": [-0.6, 0.33, 10.8, 11.4, 11.8], "bonds_at_the_saddle": "C–C 2.06 Å", "log10_prefactor": 14.3}, {"step": "CHCHCHC* → CCHCHC* + H*", "rev-vdW-DF2": [-0.17, 0.46, 9.1, 9.7, 10.2], "r²SCAN+rVV10": [-0.39, 0.29, 10.9, 11.2, 11.5], "optB88-vdW": [0.06, 0.71, 6.5, 7.6, 8.4], "RPBE": [0.11, 0.77, 5.8, 7.1, 7.9], "bonds_at_the_saddle": "C–H 1.51 Å", "log10_prefactor": 13.8}, {"step": "CCHCHC* + O* → CCHCHCO*", "times": "2", "rev-vdW-DF2": [-0.78, 1.65, -3.8, -0.8, 1.4], "r²SCAN+rVV10": [-0.42, 2.03, -7.9, -4.1, -1.5], "optB88-vdW": [-1.03, 1.51, -2.3, 0.4, 2.4], "RPBE": [-1.4, 1.39, -1.1, 1.5, 3.3], "bonds_at_the_saddle": "C–O 1.97 Å", "log10_prefactor": 13.7}, {"step": "CCHCHCO* → CHCHC* + CO*", "times": "2", "rev-vdW-DF2": [-0.48, 0.82, 4.9, 6.4, 7.4], "r²SCAN+rVV10": [-0.74, 0.72, 6.0, 7.2, 8.1], "optB88-vdW": [-0.28, 0.94, 3.6, 5.3, 6.4], "RPBE": [-0.19, 1.04, 2.6, 4.4, 5.7], "bonds_at_the_saddle": "C–C 2.10 Å", "log10_prefactor": 13.6}, {"step": "CHCHC* + O* → CCHCHO*", "times": "2", "rev-vdW-DF2": [-0.84, 1.17, 0.9, 3.1, 4.6], "r²SCAN+rVV10": [-0.65, 1.36, -1.1, 1.4, 3.1], "optB88-vdW": [-0.93, 1.13, 1.3, 3.4, 4.8], "RPBE": [-1.1, 1.12, 1.4, 3.5, 4.9], "bonds_at_the_saddle": "C–O 2.51 Å", "log10_prefactor": 13.3}, {"step": "CCHCHO* → CCHCO* + H*", "times": "2", "rev-vdW-DF2": [-0.35, 0.56, 8.8, 9.7, 10.3], "r²SCAN+rVV10": [-0.41, 0.59, 8.6, 9.4, 10.1], "optB88-vdW": [-0.26, 8.0, 9.0, 9.7], "RPBE": [-0.38, 0.51, 9.4, 10.2, 10.7], "bonds_at_the_saddle": "C–H 1.50 Å", "log10_prefactor": 14.6}, {"step": "CCHCO* → CHC* + CO*", "times": "2", "rev-vdW-DF2": [0.0, 0.87, 5.2, 6.7, 7.8], "r²SCAN+rVV10": [-0.14, 0.86, 5.3, 6.8, 7.9], "optB88-vdW": [0.07, 0.85, 5.3, 6.9, 7.9], "RPBE": [0.09, 0.89, 5.0, 6.6, 7.7], "bonds_at_the_saddle": "C–C 2.21 Å", "log10_prefactor": 14.4}, {"step": "CHC* → CH* + C*", "times": "2", "rev-vdW-DF2": [-0.85, 0.67, 5.3, 6.5, 7.4], "r²SCAN+rVV10": [-1.0, 0.57, 6.3, 7.4, 8.1], "optB88-vdW": [-0.84, 4.4, 5.8, 6.7], "RPBE": [-0.84, 0.81, 3.9, 5.3, 6.4], "bonds_at_the_saddle": "C–C 1.52 Å", "log10_prefactor": 12.4}, {"step": "CH* → C* + H*", "times": "2", "values": "as above"}, {"step": "CO* + O* → CO2*", "times": "9", "rev-vdW-DF2": [-0.09, 1.02, 2.1, 4.0, 5.4], "r²SCAN+rVV10": [0.17, 1.14, 0.8, 3.0, 4.5], "optB88-vdW": [-0.21, 0.98, 2.5, 4.4, 5.7], "RPBE": [-0.72, 0.95, 2.9, 4.7, 6.0], "bonds_at_the_saddle": "O–C 1.96 Å", "log10_prefactor": 13.0}, {"step": "CO2* → CO2(g)", "times": "9", "rev-vdW-DF2": [0.17, 0.17, 12.3, 12.5, 12.6], "r²SCAN+rVV10": [0.26, 0.26, 11.4, 11.7, 11.9], "optB88-vdW": [0.23, 0.23, 11.7, 12.0, 12.2], "RPBE": [-0.1, 0.0, 13.0, 13.1, 13.1], "log10_prefactor": 14.0}, {"step": "H* + O* → OH*", "times": "9", "rev-vdW-DF2": [0.03, 1.01, 2.4, 4.3, 5.7], "r²SCAN+rVV10": [0.15, 1.2, 0.3, 2.6, 4.2], "optB88-vdW": [-0.04, 0.97, 2.8, 4.7, 6.0], "RPBE": [-0.11, 0.94, 3.2, 5.0, 6.2], "bonds_at_the_saddle": "O–H 1.64 Å", "log10_prefactor": 13.2}, {"step": "OH* + C* → COH*", "times": "4", "rev-vdW-DF2": [-1.29, 0.71, 5.7, 7.0, 7.9], "r²SCAN+rVV10": [-1.1, 0.84, 4.3, 5.8, 6.9], "optB88-vdW": [-1.31, 0.71, 5.7, 7.0, 8.0], "RPBE": [-1.55, 0.61, 6.8, 7.9, 8.7], "bonds_at_the_saddle": "C–O 2.21 Å", "log10_prefactor": 13.3}, {"step": "COH* → CO* + H*", "times": "4", "rev-vdW-DF2": [-0.48, 0.95, 4.2, 5.7, 6.8], "r²SCAN+rVV10": [-0.52, 1.0, 3.7, 5.3, 6.4], "optB88-vdW": [-0.47, 0.98, 3.9, 5.5, 6.6], "RPBE": [-0.48, 1.01, 3.6, 5.2, 6.4], "bonds_at_the_saddle": "O–H 1.31 Å", "log10_prefactor": 14.1}, {"step": "2 OH* → H2O* + O*", "times": "5/2", "rev-vdW-DF2": [-0.62, 0.0, 13.0, 13.1, 13.1], "r²SCAN+rVV10": [-0.6, 0.0, 13.0, 13.1, 13.1], "optB88-vdW": [-0.62, 0.0, 13.0, 13.1, 13.1], "RPBE": [-0.71, 0.0, 13.0, 13.1, 13.1], "bonds_at_the_saddle": "O–H 1.18 Å, H–O 1.24 Å", "log10_prefactor": 13.1}, {"step": "H2O* → H2O(g)", "times": "5/2", "rev-vdW-DF2": [0.4, 0.4, 11.0, 11.5, 11.9], "r²SCAN+rVV10": [0.54, 0.54, 9.5, 10.3, 10.8], "optB88-vdW": [0.41, 0.41, 10.9, 11.5, 11.8], "RPBE": [-0.01, 0.0, 13.0, 13.1, 13.1], "log10_prefactor": 15.1}]}]}, "competing_reactions": {"fastest_steps_of_each_reactant_and_ligand": {"Pt(MeCp)(CH3)3*": [{"step": "Pt(MeCp)(CH3)3* → Pt(CH3)3* + (MeCp)*", "values": "as above"}, {"step": "Pt(MeCp)(CH3)3* + H* → Pt(CH3)3* + MeCpH*", "note": "Its top isn't a converged saddle, but is held where a learned potential's was.", "rev-vdW-DF2": [-2.1, 5.7, 7.1, 8.0], "r²SCAN+rVV10": [-2.27, 0.72, 6.2, 7.4, 8.3], "optB88-vdW": [-2.15, 0.8, 5.3, 6.7, 7.7], "RPBE": [-1.64, 1.05, 2.6, 4.5, 5.8], "log10_prefactor": 13.8}, {"step": "Pt(MeCp)(CH3)3* → Pt(cyclo[C(CH2)CHCHCHCH])(CH3)3* + H*", "rev-vdW-DF2": [-1.36, 0.82, 5.7, 7.0, 8.0], "r²SCAN+rVV10": [-1.67, 0.84, 5.5, 6.9, 7.9], "optB88-vdW": [-1.22, 0.84, 5.5, 6.9, 7.8], "RPBE": [-0.23, 0.97, 4.1, 5.7, 6.9], "bonds_at_the_saddle": "C–H 1.68 Å", "log10_prefactor": 14.3}, {"step": "Pt(MeCp)(CH3)3* → Pt(MeCp)(CH3)3(g)", "rev-vdW-DF2": [1.46, 1.46, 3.3, 6.0, 7.8], "r²SCAN+rVV10": [1.87, 1.87, -0.9, 2.5, 4.8], "optB88-vdW": [1.49, 1.49, 3.1, 5.8, 7.6], "RPBE": [-0.25, 0.0, 13.0, 13.1, 13.1], "log10_prefactor": 18.9}], "O2*": [{"step": "O2* → 2 O*", "values": "as above"}, {"step": "O2* → O2(g)", "rev-vdW-DF2": [0.86, 0.86, 8.1, 9.6, 10.6], "r²SCAN+rVV10": [0.94, 0.94, 7.3, 8.9, 10.1], "optB88-vdW": [0.85, 0.85, 8.3, 9.8, 10.8], "RPBE": [0.02, 0.02, 13.0, 13.1, 13.1], "log10_prefactor": 17.2}], "CH3*": [{"step": "CH3* → CH2* + H*", "values": "as above"}, {"step": "CH3* + O* → CH2* + OH*", "rev-vdW-DF2": [0.12, 1.46, -2.0, 0.5, 2.2], "r²SCAN+rVV10": [0.13, 1.6, -3.4, -0.7, 1.2], "optB88-vdW": [0.19, 1.54, -2.8, -0.2, 1.6], "RPBE": [0.17, 1.55, -2.8, -0.2, 1.6], "bonds_at_the_saddle": "C–H 1.36 Å, H–O 1.22 Å", "log10_prefactor": 13.3}, {"step": "CH3* → CH3(g)", "rev-vdW-DF2": [2.28, 2.28, -7.2, -3.2, -0.5], "r²SCAN+rVV10": [2.24, 2.24, -6.8, -2.9, -0.2], "optB88-vdW": [2.25, 2.25, -6.9, -3.0, -0.3], "RPBE": [1.75, 1.75, -1.6, 1.4, 3.5], "log10_prefactor": 16.8}], "(MeCp)*": [{"step": "(MeCp)* → cyclo[C(CH2)CHCHCHCH]* + H*", "values": "as above"}, {"step": "(MeCp)* + O* → cyclo[C(CH2)CHCHCHCH]* + OH*", "rev-vdW-DF2": [-0.3, 0.87, 4.9, 6.3, 7.2], "r²SCAN+rVV10": [-0.32, 0.95, 4.0, 5.5, 6.6], "optB88-vdW": [-0.28, 0.87, 4.9, 6.2, 7.2], "RPBE": [-0.22, 0.89, 4.6, 6.0, 7.0], "bonds_at_the_saddle": "C–H 1.40 Å, H–O 1.18 Å", "log10_prefactor": 13.9}]}, "the_precursor_alone": {"about": "One dose and purge of the precursor on the clean face at 400 °C, in rev-vdW-DF2's simulation.", "gases_given_off_less_taken_up_per_nm2": {"H2(g)": 12, "Pt(MeCp)(CH3)3(g)": -2.4, "CH4(g)": 0.35, "cyclo[C(CH2)CHCHCHCH](g)": 0.07}, "left_on_each_nm2": {"CCHCHCHC*": 3.4, "CCHCHC*": 1.1}, "one_of_its_routes": "Pt(MeCp)(CH3)3(g) → Pt(s) + CCHCHCHC* + CCHCHC* + 11/2 H2(g)", "steps": [{"step": "Pt(MeCp)(CH3)3(g) → Pt(MeCp)(CH3)3*", "values": "as above"}, {"step": "Pt(MeCp)(CH3)3* → Pt(CH3)3* + (MeCp)*", "values": "as above"}, {"step": "(MeCp)* → cyclo[C(CH2)CHCHCHCH]* + H*", "values": "as above"}, {"step": "cyclo[C(CH2)CHCHCHCH]* → cyclo[C(CH2)CCHCHCH]* + H*", "values": "as above"}, {"step": "cyclo[C(CH2)CCHCHCH]* → cyclo[C(CH)CCHCHCH]* + H*", "values": "as above"}, {"step": "cyclo[C(CH)CCHCHCH]* → CHCCHCHCHC*", "values": "as above"}, {"step": "CHCCHCHCHC* → CCHCHCHC* + CH*", "values": "as above"}, {"step": "Pt(CH3)3* → Pt(CH3)2* + CH3*", "values": "as above"}, {"step": "Pt(CH3)2* → Pt(CH3)* + CH3*", "values": "as above"}, {"step": "Pt(CH3)* → Pt* + CH3*", "values": "as above"}, {"step": "CH3* → CH2* + H*", "times": "3", "values": "as above"}, {"step": "CH2* → CH* + H*", "times": "3", "values": "as above"}, {"step": "CH* → C* + H*", "times": "3", "values": "as above"}, {"step": "CH* + C* → CHC*", "rev-vdW-DF2": [0.85, 1.52, -3.2, -0.4, 1.6], "r²SCAN+rVV10": [1.0, 1.57, -3.8, -0.9, 1.2], "optB88-vdW": [0.84, 1.59, -4.0, -1.1, 1.0], "RPBE": [0.84, 1.65, -4.6, -1.5, 0.6], "bonds_at_the_saddle": "C–C 1.52 Å", "log10_prefactor": 13.0}, {"step": "CHC* + H* → C2H2*", "rev-vdW-DF2": [-0.66, 5.6, 6.9, 7.7], "r²SCAN+rVV10": [-0.5, 0.74, 4.6, 6.0, 7.0], "optB88-vdW": [-0.78, 0.61, 5.9, 7.1, 8.0], "RPBE": [-0.79, 0.6, 6.1, 7.2, 8.0], "bonds_at_the_saddle": "C–H 1.58 Å", "log10_prefactor": 12.5}, {"step": "C2H2* + C* → CHCHC*", "values": "as above"}, {"step": "CHCHC* + C* → CCHCHC*", "values": "as above"}, {"step": "2 H* → H2*, with no saddle by assumption", "times": "11/2", "values": "as above"}, {"step": "H2* → H2(g)", "times": "11/2", "values": "as above"}, {"step": "Pt* → Pt(s)", "values": "as above"}]}, "by_thermodynamics": {"about": "Each reactant's most favourable overall reaction by itself or with the film, whatever its rate, among the calculated solids and this network's gases, by rev-vdW-DF2's free energy at 300 °C.", "Pt(MeCp)(CH3)3": {"reaction": "Pt(MeCp)(CH3)3(g) → Pt(s) + 5 C(s) + 4 CH4(g)", "electronic energy, and free energy at 200, 300 and 400 °C with each gas at 1 bar, in eV": {"rev-vdW-DF2": [-4.86, -6.52, -6.84, -7.13], "r²SCAN+rVV10": [-4.99, -6.66, -6.97, -7.27], "optB88-vdW": [-4.93, -6.59, -6.9, -7.2], "RPBE": [-4.33, -6.0, -6.31, -6.61]}, "agreement": "The functionals agree on the sign at 300 °C, where they differ by up to 0.66 eV, or 10% of its mean size."}, "O2": {"reaction": "3/2 Pt(s) + O2(g) → 1/2 Pt3O4(s)", "electronic energy, and free energy at 200, 300 and 400 °C with each gas at 1 bar, in eV": {"rev-vdW-DF2": [-1.89, -0.94, -0.57], "r²SCAN+rVV10": [-2.03, -1.09, -0.9, -0.72], "optB88-vdW": [-2.13, -1.19, -1.0, -0.82], "RPBE": [-1.02, -0.08, 0.11, 0.29]}}}, "decomposition_in_the_gas": {"method": "Single points in Gaussian bases in our DFT code, on PBE0-D3(BJ) structures, for the single steps that a search with the learned potential OrbMol-v2 found likeliest. Saddles have transition-state theory's rates, and bonds that break without one a ceiling, from rejoining at every collision. The rates are for 10 Pa of the vapour in 100 Pa of N2, and are forward ones alone, so less is lost where the products rejoin. Surfaces, chains and routes of several steps aren't counted, and can be far faster. Against 5 measured rates of silanes' and aluminium alkyls' eliminations at high pressure, the rates were off by a mean factor of 18.1 in ωB97M-V, 19.8 in PBE0-D3(BJ) and 86.0 in r²SCAN-D4. As free-energy barriers, in ωB97M-V, 8 differences between them of over 0.2 eV (0.68 on average) were 29% off, and 100% had the right sign. So ωB97M-V missed our pass mark (tenfold, with differences under 50% off and 85% right in sign). No transition metal's rate was checked, nor the slowing at low pressure. These rates aren't in the simulation.", "Pt(MeCp)(CH3)3": {"fastest_at_400_°C": "Pt(MeCp)(CH3)3 → Pt(MeCp)(CH3)2 + CH3", "doubts": ["The total lacks Pt(MeCp)(CH3)3 → Pt(MeCp)(CH2)(CH3) + CH4, which has no rate but may be faster."], "log10 of a ceiling on the calculated channels' forward rate per second at 200, 300 and 400 °C": {"ωB97M-V": [-5.0, -0.8, 2.1], "PBE0-D3(BJ)": [-4.4, -0.4, 2.5], "r²SCAN-D4": [-3.2, 0.7, 3.4], "ωB97M(2)": [-6.5, -2.1, 1.0], "CCSD(T)": [-6.0, -1.7, 1.4]}}, "O2": {"fastest_at_400_°C": "O2 → 2 O", "log10 of a ceiling on the calculated channels' forward rate per second at 200, 300 and 400 °C": {"ωB97M-V": [-48.3, -38.7, -32.0], "PBE0-D3(BJ)": [-49.1, -39.4, -32.5], "r²SCAN-D4": [-51.4, -41.2, -34.1], "ωB97M(2)": [-47.9, -38.4, -31.7], "CCSD(T)": [-45.8, -36.6, -30.2]}}}}, "simulated_growth": {"about": "Simulated every 25 °C. Growth is the metal's atoms a nm² in the last cycle, and counts from 0.15. It's unlimited, as in chemical vapour deposition, if it's over 30 or if a dose of the precursor by itself still deposits over a quarter as much after 200 to 1,900 s of it, on the shared steps, which lack any traps or routes that this cycle's add. That deposit may then still be changing, by tenfold or more. What one reactant deposits otherwise is named at about that share, and etching is a net loss of the metal. Such rates assume an endless supply of gas. Self-limited growth needn't be saturated, since the cycle may clear the residues that stop a reactant by itself. A window is where growth is self-limited, the metal's share of the deposit is within 9 at.% of the film's, the precursor doesn't go on depositing with its residues, and no foreign solid is named. One is named only if it's favoured at the end of every dose (in unlimited growth, of the precursor's), among the elements and the incomplete set of compounds, nearly all binary, that were calculated. The face also has to hold over one atom a nm² of each of its foreign elements, even if only in whole ligands, so a solid may be favoured within a window too. Of several, the one that gains most for each of its atoms is named, though another may be more stable. All four functionals put every checked deposition from a halide, a carbonyl or RuO4 too far uphill, by about half of its enthalpy's mean size, so a lack of growth, or etching, may be false even where they agree.", "doubt": "The precursor's carbon has no sink in the model's main runs, so any that stays shuts the face, and limits the growth by assumption. A lack of deposition by the precursor alone, or a window's upper end, is therefore no sign that it's stable. In the other limit, if its carbon can also become graphite with no barrier, which may be too easy, the precursor alone first goes on depositing at 425 °C in rev-vdW-DF2. Only bare C atoms and chains become graphite, so any other fragments can jam the face, and delay that by over 100 K. PtO2 leaves as fast as its vapour pressure in the model allows at 450 to 500 °C in optB88-vdW. That rate is an upper bound, and the pressure can be several powers of ten off, so any etching, onset or end of growth there is unsure. Up to 400 °C the film is etched as PtO2 in only some functionals (300 to 400 °C in RPBE), so that may be their error. At 300 °C that gas's vapour pressure is about 1e-11 Pa in rev-vdW-DF2, 1e-18 Pa in r²SCAN+rVV10, 1e-12 Pa in optB88-vdW and 1e2 Pa in RPBE.", "rev-vdW-DF2": {"outcomes": {"50 to 150 °C": "no growth of Pt, with solid C favoured", "175 to 225 °C": "self-limited growth, with solid C favoured", "250 to 600 °C": "self-limited growth", "625 °C": "no growth of Pt", "650 °C": "etching"}, "°C": [100, 150, 200, 250, 300, 350, 400], "Pt in a cycle": [0.0092, 0.029, 0.54, 2.1, 2.5, 2.5, 2.5], "Pt from the precursor alone, with no sink for its carbon": [0, 0.0052, 0, 0, 0, 0, 0], "Pt from the precursor alone, if its residues can form solids, and its carbon graphite, with no barrier": [0.006, 0.0087, 0, 0, 0, 0, 0.029], "still_changing_in_the_last_cycle": "100 °C", "C left in broken ligands by its first dose": [10, 10, 12, 17, 20, 20, 21], "at_150_°C_where_the_cycles_give_no_growth": {"left_on_each_nm2": {"O*": 6.3, "CCHCHCHC*": 4.2, "CCHCHC*": 0.17}, "most_limiting_step": "CCHCHCHC* + O* → CCHCHCHCO*, in the dose and purge of O2. Its barrier on the bare face is 1.66 eV. Made ten times faster both ways, it raises the growth a few cycles later from 0.029 to 0.067, the most of 53 tried that pile up no residue. Over the last 20 of 200 more cycles the mean growth is 0.11 with that haste, and 0.029 without."}}, "r²SCAN+rVV10": {"outcomes": {"50 to 250 °C": "no growth of Pt, with solid C favoured", "275 to 325 °C": "self-limited growth, with solid C favoured", "350 to 650 °C": "self-limited growth"}, "°C": [100, 150, 200, 250, 300, 350, 400], "Pt in a cycle": [0.0064, 0, 0, 0.15, 0.8, 2.3, 2.4], "Pt from the precursor alone, with no sink for its carbon": [0, 0, 0, 0, 0, 0, 0], "Pt from the precursor alone, if its residues can form solids, and its carbon graphite, with no barrier": [0.011, 0.0058, 0, 0, 0, 0, 0], "C left in broken ligands by its first dose": [11, 11, 13, 16, 20, 20, 20], "at_250_°C_where_the_cycles_give_no_growth": {"left_on_each_nm2": {"O*": 6.3, "CCHCHC*": 3.0, "CCHCHCHC*": 1.3, "C*": 0.077}, "most_limiting_step": "CCHCHC* + O* → CCHCHCO*, in the dose and purge of O2. Its barrier on the bare face is 2.03 eV. Made ten times faster both ways, it raises the growth a few cycles later from 0.15 to 0.33, the most of 41 tried that pile up no residue. Over the last 20 of 200 more cycles the mean growth is 0.29 with that haste, and 0.15 without."}}, "optB88-vdW": {"outcomes": {"50 to 150 °C": "no growth of Pt, with solid C favoured", "175 to 225 °C": "self-limited growth, with solid C favoured", "250 to 575 °C": "self-limited growth", "600 to 650 °C": "etching"}, "°C": [100, 150, 200, 250, 300, 350, 400], "Pt in a cycle": [0.011, 0.048, 0.85, 2.9, 3.9, 3.7, 3.4], "Pt from the precursor alone, with no sink for its carbon": [0.0076, 0.014, 0, 0, 0, 0, 0], "Pt from the precursor alone, if its residues can form solids, and its carbon graphite, with no barrier": [0.0076, 0.015, 0.0089, 0.044, 0.026, 0.029, 1.4], "C left in broken ligands by its first dose": [10, 11, 13, 14, 20, 21, 22], "at_150_°C_where_the_cycles_give_no_growth": {"left_on_each_nm2": {"O*": 5.7, "CCHCHCHC*": 4.3, "PtO2*": 0.17, "CH*": 0.078}, "most_limiting_step": "CCHCHCHC* + O* → CCHCHCHCO*, in the dose and purge of O2. Its barrier on the bare face is 1.63 eV. Made ten times faster both ways, it raises the growth a few cycles later from 0.048 to 0.16, the most of 52 tried that pile up no residue. Over the last 20 of 200 more cycles the mean growth is 0.18 with that haste, and 0.048 without."}}, "RPBE": {"outcomes": {"50 to 275 °C": "no growth of Pt", "300 to 650 °C": "etching"}, "°C": [100, 150, 200, 250, 300, 350, 400], "Pt in a cycle": [0, 0, 0, -0.034, -0.22, -1.0, -3.1], "Pt from the precursor alone, with no sink for its carbon": [0, 0, 0, 0, 0, 0, 0], "Pt from the precursor alone, if its residues can form solids, and its carbon graphite, with no barrier": [0, 0, 0, 0, 0, 0, 0], "C left in broken ligands by its first dose": [0, 0, 0, 0, 0, 0, 0], "at_275_°C_where_the_cycles_give_no_growth": {"left_on_each_nm2": {"O*": 2.4}}}, "rev-vdW-DF2, if every adsorbate crowds every other": {"50 to 225 °C": "no growth of Pt, with solid C favoured", "250 to 275 °C": "self-limited growth, with solid C favoured", "300 to 625 °C": "self-limited growth", "650 °C": "etching"}}, "one_simulated_cycle": {"about": "Cycle 3 of rev-vdW-DF2's simulation at 325 °C, on each nm². Only the largest amounts are given.", "doses": [{"dose": "Pt(MeCp)(CH3)3", "gases_given_off_less_taken_up": {"H2(g)": 9.7, "H2O(g)": 2.8, "Pt(MeCp)(CH3)3(g)": -2.5, "CO2(g)": 0.75, "CH4(g)": 0.63, "CO(g)": 0.18, "cyclo[C(CH2)CHCHCHCH](g)": 0.028}, "left_after_its_purge": {"CCHCHCHC*": 2.7, "CCHCHC*": 1.8}}, {"dose": "O2", "gases_given_off_less_taken_up": {"O2(g)": -26, "CO2(g)": 20, "H2O(g)": 5.8}, "left_after_its_purge": {"O*": 4.5}}]}, "simulated_window_up_to_400_°C": {"rev-vdW-DF2": "250 to 400 °C", "r²SCAN+rVV10": "350 to 400 °C", "optB88-vdW": "250 to 400 °C", "RPBE": "none", "agreement": "The functionals disagree on whether there is one.", "rev-vdW-DF2, if every adsorbate crowds every other": "300 to 400 °C", "rev-vdW-DF2, if the steps whose tops weren't found have no barrier": "250 to 400 °C", "what the precursor's own deposition leaves of each window if its carbon can also become graphite with no barrier": {"rev-vdW-DF2": "250 to 400 °C", "r²SCAN+rVV10": "350 to 400 °C", "optB88-vdW": "250 to 375 °C"}, "caveat": "Within rev-vdW-DF2's window, a long dose of the precursor by itself favours solid C. It might go on decomposing on that solid, which the model can't show, so a real window may end far lower.", "solids_within_a_cycle": "At 325 °C rev-vdW-DF2 favours solid C after Pt(MeCp)(CH3)3, by 0.99 eV an atom; and Pt3O4 after O2, by 0.10 eV an atom. The model keeps such atoms on top, for another dose to remove, so a real film may be less pure, or that solid.", "self-limited growth, without the window's other conditions": {"rev-vdW-DF2": "175 to 400 °C", "r²SCAN+rVV10": "275 to 400 °C", "optB88-vdW": "175 to 400 °C", "RPBE": "none"}}}